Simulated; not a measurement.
{"formula": "CaRh2O4", "space_group": "Pnma", "property": "spin–orbit splittings at the band edges", "method": {"name": "r²SCAN with spin–orbit coupling", "program": "dft", "known_error": "In our tests on 11 semiconductors with no atom heavier than tellurium, r²SCAN's split-off energies were typically 5% under the measured ones (in Carrier and Wei, arXiv:cond-mat/0403409), while its gaps are usually too narrow, and its spin splittings have had only one test against measurement (Sakano et al., arXiv:1205.3005)."}, "notes": ["The bands, and so the gap, were made self-consistent with spin–orbit coupling, with no atom moved.", "The crystal has an inversion, which with time reversal keeps every level twofold, so no band's spins are split.", "Coordinates of k are in the reciprocal axes of the conventional cell.", "The remaining notes are on the crystal's structure and ground state.", "In our tests on compounds of Rh, Ir, Pd, Pt or Au with oxygen or a halogen, the gap in r²SCAN was typically 30 to 50% narrower than HSE06's, which may itself be too wide."], "values": {"r²SCAN_gap_without_the_coupling_eV": 1.22, "r²SCAN_gap_with_the_coupling_eV": 1.23, "valence_top_at": "near k = (0.33, 0, 0)", "conduction_bottom_at": "Γ", "valence_spin_splitting_meV": 0, "valence_spin_splitting_coefficient_α_eV_Å": 0, "conduction_spin_splitting_meV": 0, "conduction_spin_splitting_coefficient_α_eV_Å": 0}, "structure": {"cell": {"a": 9.027, "b": 3.116, "c": 10.775}, "sites": [["Ca", "4c", 0.2348, 0.25, 0.161], ["Rh", "4c", 0.0529, 0.25, 0.3838], ["Rh", "4c", 0.0911, 0.25, 0.9019], ["O", "4c", 0.0878, 0.25, 0.5733], ["O", "4c", 0.307, 0.25, 0.8323], ["O", "4c", 0.3818, 0.25, 0.5275], ["O", "4c", 0.4597, 0.25, 0.2888]], "relaxed_in": "r²SCAN", "starting_structure": "a measured one from the Crystallography Open Database"}, "ground_state": {"method": "r²SCAN", "program": "dft", "energy_above_hull_meV_per_atom": 0, "magnetic_order": "none"}, "notes_on_the_results": {"notes": ["Without the coupling, neither edge is a threefold level that lies clear of the other bands, so no split-off energy is given."]}, "run_times": {"this_property": ["r²SCAN+SOC single point with band energies (28 atoms, 40 k-points, with a search for the band edges over many further k-points): 34 s on 16 vCPUs (AMD EPYC)."]}}